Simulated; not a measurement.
{"formula": "Ca6Ge2O", "space_group": "Fm-3m", "property": "Seebeck coefficient against doping and temperature", "of": {"carriers": "electrons"}, "method": {"name": "Boltzmann equation at a constant relaxation time, on r²SCAN's bands with spin–orbit coupling", "program": "The DFT code and BoltzTraP2 26.3.1", "known_error": "In our tests on 18 doped crystals with gaps under 1 eV in r²SCAN, it missed 76 measured coefficients by 24 μV/K in the median, and nine in ten by under 100."}, "notes": ["BoltzTraP2 interpolated the bands from 100 k-points that symmetry leaves distinct, and misses further points near the edges by about 1 meV.", "The undoped values hang on the gap, and the coefficient above all on the assumption that electrons and holes have the same relaxation time. At 300 K they hold only for a perfect crystal, since a real one's defects can outnumber so few carriers. At 300 K the coefficient can be tens of μV/K off, since the sums count no state over 18 kT from the Fermi level.", "Each mass is that of one parabolic band with as many electrons and the same conductivity or Seebeck coefficient. Those are of the electrons alone, and count the undoped crystal's own among them.", "While one sign of carrier conducts, the coefficient depends on how the relaxation time changes with energy, and not on its length. The second set of values has scattering in proportion to the density of states, which in doped crystals missed measurements by more, nearly always falling short, and sometimes had the wrong sign.", "Doping only moves the Fermi level in the static crystal's bands, which is crude at 10²¹ per cm³. Phonon drag and polarons are left out, and whether the crystal can be so doped or so heated isn't calculated."], "caution": "Some of these results are doubtful; see the notes after them.", "structure": {"cell": {"a": 9.562}, "sites": [["Ca", "24e", 0.2461, 0, 0], ["Ge", "8c", 0.25, 0.25, 0.25], ["O", "4a", 0, 0, 0]], "relaxed_in": "r²SCAN", "starting_structure": "a calculated one from the Materials Project"}, "values": {"net_doping_per_cm3": [1e+18, 1e+19, 1e+20, 1e+21], "seebeck_coefficient_microvolt_per_K": {"300 K": [-369, -184, -57, -27], "600 K": [-398, -272, -113, -61], "900 K": [-267, -274, -167, -96]}, "seebeck_coefficient_with_scattering_by_density_of_states_microvolt_per_K": {"300 K": [-311, -131, -15, 31], "600 K": [-367, -207, -46, 33], "900 K": [-262, -225, -83, 27]}, "conductivity_over_relaxation_time_1e18_per_ohm_m_s": {"300 K": [0.15, 1.4, 10, 41], "600 K": [0.18, 1.2, 9.1, 40], "900 K": [0.97, 1.4, 7.7, 39]}, "undoped_seebeck_coefficient_microvolt_per_K": {"300 K": -717, "600 K": -377, "900 K": -264}, "undoped_seebeck_coefficient_with_scattering_by_density_of_states_microvolt_per_K": {"300 K": -872, "600 K": -413, "900 K": -266}, "undoped_conductivity_over_relaxation_time_1e18_per_ohm_m_s": {"300 K": 0.00022, "600 K": 0.11, "900 K": 0.93}, "undoped_carriers_of_each_sign_per_cm3": {"300 K": 1400000000000000.0, "600 K": 8.4e+17, "900 K": 9.2e+18}, "fermi_level_above_the_conduction_band_bottom_eV": {"300 K": [-0.05, 0.02, 0.16, 0.47], "600 K": [-0.14, -0.03, 0.14, 0.45], "900 K": [-0.12, -0.08, 0.1, 0.41]}, "conductivity_mass_in_electron_masses": {"300 K": [0.19, 0.2, 0.28, 0.69], "600 K": [0.24, 0.24, 0.31, 0.7], "900 K": [0.31, 0.31, 0.37, 0.72]}, "seebeck_mass_in_electron_masses": {"300 K": [0.38, 0.39, 0.42, 0.91], "600 K": [0.41, 0.41, 0.45, 1.0], "900 K": [0.47, 0.47, 0.52, 1.1]}, "highest_power_factor_over_relaxation_time_1e10_W_per_m_K2_s": {"300 K": 4.9, "600 K": 15, "900 K": 36}, "doping_at_that_power_factor_per_cm3": {"300 K": 2e+19, "600 K": 1e+21, "900 K": 1e+21}, "seebeck_coefficient_at_that_power_factor_microvolt_per_K": {"300 K": -146, "600 K": -61, "900 K": -96}, "with_a_coefficient_of_at_least_100_microvolt_per_K": {"highest_power_factor_over_relaxation_time_1e10_W_per_m_K2_s": {"600 K": 12, "900 K": 28}, "doping_at_that_power_factor_per_cm3": {"600 K": 5e+19, "900 K": 6e+20}, "seebeck_coefficient_at_that_power_factor_microvolt_per_K": {"600 K": -148, "900 K": -100}}, "gap_of_these_bands_eV": 0.54}, "ground_state": {"method": "r²SCAN", "program": "dft", "energy_above_hull_meV_per_atom": 90, "magnetic_order": "none"}, "notes_on_the_results": {"notes": ["The undoped crystal's own electrons and holes change the coefficient by 10 μV/K or more up to 10¹⁸ per cm³ at 600 K and up to 10¹⁹ at 900 K, and the second set's often at heavier doping and lower temperature too. Those values hang on the gap, and on giving electrons and holes the same relaxation time. r²SCAN usually makes a gap too narrow. HSE06 gives these bands a gap of 0.79 eV.", "The bands have a gap of 0.54 eV, against a gap of 0.54 eV without spin–orbit coupling.", "Within 0.3 eV of their bottom, the conduction bands have minima at Γ (one valley, shared by 2 bands).", "The highest power factor is sought among the dopings of 10¹⁷ to 10²¹ per cm³ that give the coefficient the carriers' own sign, and leave the Fermi level within 0.5 eV of the gap. At 600 and 900 K it is still rising at one of those limits. At 600 and 900 K its coefficient is under 100 μV/K in size, so the carriers' own conduction of heat would leave a poor thermoelectric.", "The remaining notes are on the crystal's structure and ground state.", "Another structure of this formula, one from Alexandria in space group P2_1/c, lies 25 meV per atom below the crystal.", "At its size, the gap in r²SCAN is typically 20 to 40% too narrow, by our tests, and can be under half the real one."]}, "run_times": {"this_property": ["r²SCAN+SOC single point with band energies, 4 runs (9 atoms, 5×5×5 k-mesh): from 7 s (bands at 16 k-points) to 26 s (bands at 52 k-points) on 16 vCPUs, summing to 69 s.", "BoltzTraP2, band interpolation and Boltzmann transport (9 atoms, 12 bands, 100 irreducible k-points): 8 s on 4 vCPUs (Intel Xeon).", "BoltzTraP2, band interpolation and search for valleys (9 atoms, 12 bands, 100 irreducible k-points): 9 s on 4 vCPUs (Intel Xeon).", "Together these used 20 vCPU-minutes."]}}